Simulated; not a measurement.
{"formula": "HfCuSi2", "space_group": "P4/nmm", "property": "vacancy", "of": {"defect": "Cu vacancy", "charge": 0}, "method": {"name": "r²SCAN supercell, relaxed in a fixed cell", "program": "dft", "known_error": "In 25 pure metals the vacancy's energy was 0.3 eV from the measured one on average and up to 1.1 eV off; no alloy or metallic compound was checked, and of magnetic compounds only two oxides, whose O vacancies were 0.3 and 0.9 eV too high."}, "notes": ["It is in a supercell of 64 atoms that repeats every 10.4 Å.", "In the compound the chemical potential of Cu is at most its element's, and wherever it is lower, the vacancy costs less by as much.", "The values leave out spin–orbit coupling."], "structure": {"origin_choice": 2, "cell": {"a": 3.661, "c": 8.991}, "sites": [["Hf", "2c", 0.25, 0.25, 0.2662], ["Cu", "2a", 0.75, 0.25, 0], ["Si", "2b", 0.75, 0.25, 0.5], ["Si", "2c", 0.25, 0.25, 0.8299]], "relaxed_in": "r²SCAN", "starting_structure": "a calculated one from the Materials Project"}, "values": {"formation_energy_with_its_atom_put_in_its_element_eV": 1.37, "the_same_with_no_atom_moved_eV": 1.57, "element_as": "fcc Cu (space group Fm-3m)", "change_of_net_moment_muB": 0.0}, "ground_state": {"method": "r²SCAN", "program": "dft", "energy_above_hull_meV_per_atom": 8, "magnetic_order": "none"}, "notes_on_the_results": {"notes": ["Relaxing moves the nearest atoms: 4 Si by 0.16 Å inwards; 4 Cu by 0.03 Å outwards.", "A learned potential (PET-OMat) gave DFT its first guess, and found no other low minimum by pushing the atoms around this vacancy."]}, "run_times": {"this_property": ["The learned potential PET-OMat, relaxations of a supercell with a vacancy (63 atoms, 1 defect position): 34 s on 16 vCPUs (AMD EPYC).", "r²SCAN relaxation in a fixed cell, 2 runs (16 k-points, 4 steps): 64 s (63 atoms) and 83 s (64 atoms) on 4 vCPUs (AMD EPYC).", "r²SCAN single point, 6 runs: from 6 s (8 atoms, 128 k-points) to 5.4 min (63 atoms, 144 k-points) on 4 vCPUs (Intel Xeon 6975P-C), summing to 11 min.", "Together these used 64 vCPU-minutes.", "Its runs, timed or not, include those on the perfect crystal, but not any shared ones behind its element's energy."]}}